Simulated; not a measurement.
{"formula": "SrZn12", "space_group": "I4/mmm", "property": "electric field gradients and quadrupole couplings", "method": {"name": "r²SCAN", "program": "dft", "known_error": "In our tests on 74 crystals, 83 quadrupole couplings of various elements lay typically 10% from the measured ones, and within 25% four times in five, though small ones can be far off."}, "notes": ["The gradients are for atoms at rest. Vzz is the tensor's principal value of largest size. A coupling is the size of eQVzz/h, for the isotope's tabulated quadrupole moment Q (Stone, IAEA, INDC(NDS)-0833, 2021). A site's number counts its element's sites in the structure's order."], "caution": "Some of these results are doubtful; see the notes after them.", "structure": {"cell": {"a": 8.973, "c": 5.125}, "sites": [["Sr", "2a", 0, 0, 0], ["Zn", "8f", 0.25, 0.25, 0.25], ["Zn", "8i", 0.3572, 0, 0], ["Zn", "8j", 0.2696, 0.5, 0]], "relaxed_in": "r²SCAN", "starting_structure": "a calculated one from the Alexandria database"}, "values": {"sites": {"Sr": {"Vzz_1e21_V_per_m2": 1.7, "asymmetry": 0.0, "isotope": "87Sr", "quadrupole_coupling_size_MHz": 12.6, "highest_NQR_line_MHz": 2.1}, "Zn1": {"Vzz_1e21_V_per_m2": 0.73, "asymmetry": 0.55, "Vzz_axis": "at right angles to c", "isotope": "67Zn", "quadrupole_coupling_size_MHz": 2.16, "highest_NQR_line_MHz": 0.614}, "Zn2": {"Vzz_1e21_V_per_m2": -3.15, "asymmetry": 0.66, "Vzz_axis": "at right angles to c (towards a neighbouring Zn)", "isotope": "67Zn", "quadrupole_coupling_size_MHz": 9.28, "highest_NQR_line_MHz": 2.6}, "Zn3": {"Vzz_1e21_V_per_m2": 1.67, "asymmetry": 0.11, "Vzz_axis": "at right angles to c", "isotope": "67Zn", "quadrupole_coupling_size_MHz": 4.94, "highest_NQR_line_MHz": 1.48}}}, "ground_state": {"method": "r²SCAN", "program": "dft", "energy_above_hull_meV_per_atom": 81, "magnetic_order": "none"}, "notes_on_the_results": {"notes": ["At Zn1, a coarser mesh of k-points changes the gradient by 12%.", "At Zn3, a coarser mesh of k-points changes the gradient by 5%.", "At Sr, a coarser mesh of k-points may change the gradient by up to a quarter, or by 0.04 × 10²¹ V/m² where it is small."]}, "run_times": {"this_property": ["r²SCAN single point with electric field gradients (13 atoms, 1,029 k-points): 11 s on 16 vCPUs (Intel Xeon).", "r²SCAN single point with electric field gradients (13 atoms, 500 k-points): 33 s on 4 vCPUs (Intel Xeon).", "Together these used 5.1 vCPU-minutes."]}}